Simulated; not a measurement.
{"formula": "CsHoZnTe3", "space_group": "Cmcm", "property": "point defect", "of": {"defect": "interstitial H"}, "method": {"name": "HSE06 supercell at one k-point, with the atoms held where r²SCAN+rVV10 left them after a search in PBEsol, and corrected for its size", "program": "VASP 6.6.1, with our DFT code for the band gap and the permittivities, and pydefect 0.10.1 for the correction", "known_error": "Hydrogen's levels were 0.09 eV from measured ones on average in eight semiconductors."}, "notes": ["Charges from +1 to −1 were calculated, in a supercell of 48 atoms whose images lie 10.6 Å apart. There, at one mean-value k-point, away from Γ, VASP relaxed twelve defect structures with PBEsol, and then, with r²SCAN+rVV10, the best at each charge that the defect held. A relaxation stops, often at its first step in the second functional, once it is predicted to gain under 4 meV more in the first or 8 meV in the second, and that gain is counted. One that runs out of steps may have up to 50 meV left. The size correction (after Kumagai and Oba) uses a static permittivity of 7.1 to 13.7 by axis.", "Only its likeliest places were calculated, so a lower one may have been missed. Only the nearest neighbours are listed, so longer bonds may be left out.", "The remaining notes are on the crystal's structure and ground state.", "Ho is calculated as trivalent, with its 4f electrons held in the core, so their moment and levels are left out. Its PAW file is pslibrary's, regenerated with an added f projector that was set by agreement with VASP.", "The gap in r²SCAN+rVV10 is typically 20 to 30% too narrow, by our tests.", "With spin–orbit coupling a gap in r²SCAN+rVV10 is usually too narrow, so it needn't be nearer the real one than the gap without.", "The ground state's values with spin–orbit coupling are our DFT code's without it, plus the changes that VASP finds in r²SCAN, since our DFT code can't add it with our PAW files that hold 4f electrons in the core."], "caution": "Some of these results are doubtful; see the notes after them.", "values": {"host_band_gap_eV": 2.07, "stable_charges": null, "transition_levels": [{"charges": "+1/-1", "above_valence_band_eV": null, "below_conduction_band_eV": null}]}, "structure": {"cell": {"a": 4.364, "b": 16.744, "c": 11.568}, "sites": [["Cs", "4c", 0, 0.2554, 0.25], ["Ho", "4a", 0, 0, 0], ["Zn", "4c", 0, 0.5402, 0.25], ["Te", "4c", 0, 0.9419, 0.25], ["Te", "8f", 0, 0.3775, 0.5562]], "relaxed_in": "r²SCAN+rVV10", "starting_structure": "a measured one from the Crystallography Open Database"}, "ground_state": {"method": "r²SCAN+rVV10", "program": "our DFT code", "energy_above_hull_meV_per_atom": 0, "magnetic_order_without_4f_moments": "none"}, "notes_on_the_results": {"notes": ["VASP then ran HSE06 on two of the defect's structures and on the perfect cell, with the atoms held. Those are the states that were stable in r²SCAN or might become so, and the hybrid hasn't tested any other charge. The valence-band top is the perfect cell's highest level, moved by r²SCAN's step from its k-point to the true top, and the gap of 2.1 eV is HSE06's by our DFT code. These values leave out spin–orbit coupling, which narrows the ground state's gap by 0.23 eV. The 4f electrons of Ho are held in the core, so any band edge, level or trapping that they would bring is left out.", "As the Fermi level rises through the gap, the defect's charge seems to go from +1 to −1. (+1/−1) isn't settled: at a charge of 0, the search for a trapped hole found only one that has at most a quarter of its orbital on any one atom, and whose depth this method can't give. Such a carrier can still be a small polaron that one atom shares with its neighbours. By r²SCAN or r²SCAN+rVV10, with the self-interaction taken out, most that we examined had over two thirds of their orbital on seven atoms. Whatever that state's energy, the charges +1 and −1 cross 1.00 eV above the valence-band top and 1.07 eV below the conduction-band bottom, so the acceptor level is at least that deep. The charge of +1 may not be stable at all, since the state at a charge of 0 may lie lower.", "Counting from the valence-band top, the study from r²SCAN+rVV10's energies, in the same gap, has (+1/−1) unsettled at 0.90 eV.", "At a charge of +1, it has 1 Te at 1.69 Å. At a charge of −1, it has 1 Zn at 1.68 Å and 1 Ho at 2.17 Å, and one Zn atom has moved 0.9 Å towards it.", "The remaining notes are on the crystal's structure and ground state.", "The ground state's band edges weren't searched for again with spin–orbit coupling, so its gap with that may be too wide."]}, "run_times": {"this_property": ["Our DFT code, r²SCAN single point, 2 runs (12 atoms): 16 s (24 k-points) and 21 s (120 k-points) on 4 vCPUs (AMD EPYC).", "Our DFT code, r²SCAN single point with band energies (12 atoms, 24 k-points, bands at 49 k-points): 11 s on 16 vCPUs (Intel Xeon).", "Our DFT code, r²SCAN single point with band energies (12 atoms, 24 k-points, bands at 8 k-points): 17 s on 4 vCPUs (AMD EPYC).", "Our DFT code, HSE06 single point with band energies (12 atoms, 24 k-points, bands at 1 k-point): 3.4 min on 16 vCPUs (AMD EPYC).", "Our DFT code, r²SCAN single point with band energies (12 atoms, 81 k-points, bands at 4 k-points): 23 s on 4 vCPUs (AMD EPYC).", "Our DFT code, r²SCAN DFPT Γ-point phonons, permittivity and Born charges with their ground state (12 atoms, 48 k-points, 768-point k-mesh for the field's response in a reduced basis): 18 min on 16 vCPUs (AMD EPYC).", "pydefect, finite-size charge corrections, 23 runs: 2 to 4 s each on 4 vCPUs, summing to 57 s.", "Its runs, timed or not, include those on the perfect crystal, and the semilocal search for the defect's structures."]}}